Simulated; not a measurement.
{"property": "migration barrier of a dopant or an impurity", "host": "ZnS", "host_structure": "zinc-blende", "guest": "Pd", "defect": "interstitial Pd", "charge": 0, "unpaired_electrons": 0, "choice_of_charge": "A rough first look in r²SCAN tried the charges +2, +1 and 0. This one was taken as the lowest of those over part of the gap. It needn't be the stable one at a given Fermi level.", "definition": "The highest point of the lowest path that was found on which the guest can travel without end in at least one direction, counted from the defect's lowest form (a form is a relaxed local minimum), at a fixed charge and spin. As for diffusion in equilibrium, the path needn't pass through that form, though a guest that starts there has to get out of it first. The guest may take a host atom's site while that atom stays beside it (within 3.3 Å for the lowest form, unless the path has a lower one, and about 4.7 Å on the way, or 0.3 Å more in the larger cell). It leaves out the energy to form the defect, and any trapping at others.", "method": "Plane-wave PAW DFT in our DFT code, on the host's r²SCAN lattice, with the supercell fixed and all atoms free. Forms were relaxed from many starts and joined by climbing-image elastic bands, in r²SCAN at 420 eV, in 64 sites with 2×2×2 k-points. The search then went on from its low forms and hops in 216 sites with one mean-value k-point. In all it took 35 relaxations and 8 bands in r²SCAN. r²SCAN's barrier is from single points on the deciding structures, at 520 eV with 2×2×2 k-points. HSE06's adds to each of those the change from r²SCAN to HSE06 in the 64-site cell, where both relaxed the forms and the bands. HSE06 had no search of its own. The barrier has no spin polarisation. Single points at 420 eV, with the searches' k-points, then tested the lowest form and the highest saddle against r²SCAN's triplet and, if that lay under 2.5 eV above, against a start with opposite spins. Warnings about magnetism can come from those. There is no zero-point, thermal, spin–orbit or added dispersion term.", "known_errors": "Against measured barriers of interstitials, r²SCAN missed 13 in covalent semiconductors, mostly silicon, by 0.11 eV on average (at worst 0.75 too low); 5 of H, Li and He in TiO₂, SnO₂ and In₂O₃ by 0.42 eV on average (at worst 1.15 too low); and 10 loosely measured ones, most in nitrides, by 0.43 eV on average (at worst 1.15 too low). HSE06 did about as well. None was of a halogen or in HfO₂, ZrO₂ or Al₂O₃, and a measured barrier can include trapping or be along a harder direction. The search can miss a lower form or path. A second one, with other random starts and twice the effort, moved 3 of 97 barriers by over 0.1 eV. VASP, on the same structures, came within 0.02 eV of 18 r²SCAN barriers of closed-shell defects in hosts with a gap, on average, and 0.11 at worst.", "migration_barrier_eV": {"r2SCAN": 0.38, "HSE06": 0.43}, "r2SCAN_barrier_is_for_travel": "in all three dimensions", "directions": {"about": "These are r²SCAN's as relaxed, and those by extent count from form A. Directions and planes are in the conventional cell, and stand for their equivalents, which together may span more dimensions than one path does. All but the lowest had a lighter search, and so are upper bounds.", "r2SCAN_barriers_by_extent_of_travel_eV": {"in all three dimensions": 0.38}}, "path": {"about": "Structures and energies here are r²SCAN's as relaxed, before the final single points, and energies count from form A. A letter stands for all of a form's copies by symmetry, and a hop may be taken either way. Up to five of the lowest forms are listed, with those on the path. Other atoms than those named may lie well off their sites.", "forms": {"A": {"r2SCAN_energy_eV": 0.0, "is": "Pd between the sites. Nearest to the guest are 4 S at 2.49 to 2.51 Å and 6 Zn at 2.68 to 2.73 Å."}}, "hops": [{"hop": 1, "between": ["A", "A"], "largest_moves": "Pd by 3.8 Å", "r2SCAN_energies_along_it_eV": [0.0, 0.07, 0.22, 0.38, 0.25, 0.16, 0.05, 0.0], "is_the_highest": true}], "a_sequence_of_hops_that_repeats": [1], "at_the_highest_saddle": "Nearest to the guest are 4 Zn at 2.43 to 2.55 Å, 1 S at 2.53 Å, 4 S at 2.78 Å and 1 S at 3.02 Å."}, "r2SCAN_as_relaxed_by_sites_in_the_supercell_eV": {"64": 0.37, "216": 0.38, "64, for the larger cell's form and saddle": 0.37}, "structures": {"about": "The cells are the host's r²SCAN ones. The atoms are those within 4.5 Å of the guest, in Å from it, as r²SCAN relaxed them. The saddle needn't lie beside the lowest form.", "space_group": "F-43m (216)", "conventional_cell_ang": [[5.389, 0.0, 0.0], [0.0, 5.389, 0.0], [0.0, 0.0, 5.389]], "supercell_ang": [[0.0, -16.167, 0.0], [-16.167, 0.0, 0.0], [0.0, 0.0, -16.167]], "lowest_form": ["Pd 0.00 0.00 0.00", "S 1.42 1.44 -1.45", "S 1.42 -1.45 1.45", "S -1.47 1.44 1.44", "S -1.47 -1.44 -1.44", "Zn 2.68 0.00 0.00", "Zn -0.02 2.70 0.00", "Zn -0.02 0.00 -2.70", "Zn -0.02 -0.01 2.70", "Zn -0.02 -2.71 0.00", "Zn -2.73 0.00 0.00", "S 4.02 1.34 1.35", "S 4.02 -1.35 -1.35", "S 1.32 4.04 1.35", "S 1.32 -1.35 -4.04", "S 1.32 1.34 4.04", "S 1.32 -4.05 -1.35", "S -1.37 4.04 -1.35", "S -1.37 1.35 -4.04", "S -1.37 -1.35 4.04", "S -1.37 -4.05 1.35", "S -4.07 1.34 -1.35", "S -4.07 -1.35 1.35"], "highest_saddle": ["Pd 0.00 0.00 0.00", "Zn 1.49 1.50 1.20", "Zn -1.50 -1.49 1.20", "S 0.00 0.00 2.53", "Zn 1.37 -1.37 -1.64", "Zn -1.38 1.37 -1.64", "S 2.76 0.02 -0.25", "S -0.02 -2.77 -0.25", "S 0.02 2.77 -0.25", "S -2.77 -0.02 -0.25", "S 0.00 0.00 -3.02", "Zn 1.35 -1.35 3.82", "Zn -1.36 1.36 3.82", "Zn 4.05 -1.35 1.10", "Zn 1.35 -4.05 1.10", "Zn -1.35 4.06 1.10", "Zn -4.06 1.35 1.10"]}, "warnings_in_any_run_including_those_set_aside": {"cutoff_below_recommended": "The cutoff of 420 eV is below the recommended 500 eV.", "lost_moment": "An atom or the cell lost its initial magnetic moment."}, "run_times": ["a first look at one charge, with several r²SCAN relaxations side by side, in our DFT code (65 atoms): 843 s on 16 vCPUs (AMD EPYC).", "a stretch of the search, which is many r²SCAN relaxations and elastic bands, in our DFT code, 2 runs (65 to 217 atoms): 1,864 to 2,194 s each on 16 vCPUs (AMD EPYC).", "r²SCAN single point, in our DFT code, 2 runs (65 atoms): 75 to 76 s each on 16 vCPUs (AMD EPYC).", "r²SCAN single point, at the higher cutoff and on the finer mesh, in our DFT code, 2 runs (217 atoms): 348 to 367 s each on 16 vCPUs (AMD EPYC).", "relaxations in r²SCAN and then in HSE06, in our DFT code (65 atoms): 174 s on 16 vCPUs (AMD EPYC).", "elastic bands in r²SCAN and then in HSE06, with their ends' relaxations, in our DFT code (65 atoms): 907 s on 16 vCPUs (AMD EPYC).", "HSE06 single point, in our DFT code (65 atoms): 129 s on 16 vCPUs (AMD EPYC).", "r²SCAN single points that test a closed shell against spin-polarised states, in our DFT code, 3 runs (65 to 217 atoms): 201 to 911 s each on 16 vCPUs (AMD EPYC)."]}